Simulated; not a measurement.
{"formula": "BaLa2Cr2TiO9", "space_group": "Cmmm", "property": "refractive index and optical absorption", "method": {"name": "r²SCAN+U by independent particles, moved to HSE06's gap, without excitons, local fields, phonons or spin–orbit coupling", "program": "dft", "known_error": "We have no test on magnets, and in our tests on 54 other crystals with direct gaps over 1.2 eV, it missed the refractive index measured below the gap by 3% on average."}, "notes": ["In a magnet one shift for all transitions is crude, and those within an ion's own shell, which colour many such crystals, are missing. r²SCAN+U misplaces the f levels of La, so the transitions from or to them are unreliable.", "The onsets share the error of HSE06's gap. In our tests on 44 magnetic insulators of 3d metals, HSE06 missed the measured gap, mostly an edge of absorption, by 0.7 eV on average, and was usually too wide.", "The remaining notes are on the crystal's structure and ground state.", "In our tests on oxides, the gap in r²SCAN with a U missed measured ones by 0.5 eV on average, and was about as often too wide as too narrow.", "r²SCAN+U can choose the wrong magnetic order, or give one to a crystal that really has none."], "values": {"refractive_index_at_long_wavelengths": 2.26, "electronic_permittivity": 5.09, "refractive_index_at_589_nm": 2.33, "refractive_index_at_589_nm_by_polarisation": {"along a": 2.33, "along b": 2.35, "along c": 2.31}, "birefringence_at_long_wavelengths": 0.031, "birefringence_at_589_nm": 0.043, "abbe_number": 22, "onset_of_direct_absorption_at_1_per_μm_eV": 3.53, "onset_above_band_gap_eV": 0.05, "onset_of_direct_absorption_at_10_per_μm_eV": 3.96, "direct_absorption_at_589_nm_per_μm": 0, "efficiency_of_an_ideal_solar_cell_0.5_μm_thick_by_direct_absorption_percent": 1.2}, "structure": {"cell": {"a": 5.571, "b": 16.546, "c": 3.916}, "sites": [["Ba", "2a", 0, 0, 0], ["La", "4i", 0, 0.329, 0], ["Cr", "4j", 0, 0.1672, 0.5], ["Ti", "2c", 0.5, 0, 0.5], ["O", "2b", 0.5, 0, 0], ["O", "4f", 0.25, 0.25, 0.5], ["O", "4i", 0, 0.1738, 0], ["O", "8q", 0.2375, 0.4135, 0.5]], "relaxed_in": "r²SCAN+U (U = 1 eV on Cr and 1.4 eV on Ti)", "starting_structure": "a calculated one from the Materials Project"}, "ground_state": {"method": "r²SCAN+U", "program": "dft", "energy_above_hull_meV_per_atom": 19, "magnetic_order": "antiferromagnetic"}, "notes_on_the_results": {"notes": ["Every transition is moved up by 1.16 eV, which makes the least direct gap 3.48 eV, as in HSE06. That is also its band gap.", "The transition across r²SCAN+U's least direct gap is weak: its Kane energy 2|p|²/m is 0.06 eV, as a mean over polarisations (0.00 along a, 0.18 along b and 0.00 along c). The first transition at that point whose mean Kane energy is 1 eV or more lies 1.94 eV higher.", "Some polarisation reaches 1 per μm at 3.50 eV, and at 3.64 eV all of them do, a spread of 0.14 eV. By axis, it is first reached at 3.53 eV along a, 3.50 eV along b and 3.64 eV along c.", "Up to 10 eV, the mean ε₂, smoothed, has peaks of 2.5 at 4.2 eV, 6.7 at 6.2 eV and 6.1 at 9.0 eV."]}, "run_times": {"this_property": ["HSE06 single point with band energies (30 atoms, 36 k-points, bands at 4 k-points, spin-polarised): 2.1 min on 16 vCPUs (AMD EPYC).", "r²SCAN+U single point with independent-particle optics, 2 runs (30 atoms, 120 k-points, spin-polarised): 40 s (1 k-point for the optics, 129 empty bands) and 40 min (170 empty bands) on 16 vCPUs (AMD EPYC).", "Together these used 11 vCPU-hours."]}}